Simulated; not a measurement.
{"formula": "Na3SbO4", "space_group": "P2/c", "property": "lattice thermal conductivity", "of": {"temperature_K": 600}, "method": {"name": "the phonons' Boltzmann equation with three-phonon, four-phonon and isotope scattering, and wave-like tunnelling between branches, on forces from r²SCAN", "program": "The DFT code, phono3py 4.13 and FourPhonon 1.3, with our own scripts for the force constants", "known_error": "In our test of r²SCAN near 300 K on 7 crystals with such strongly damped phonons, it was typically a factor of 1.4 from the measured value, and mostly too low."}, "notes": ["The conductivity is a mean over directions, for the perfect lattice as it is at 0 K, whether or not that survives to this temperature.", "The force constants were fitted to the forces in 86 randomly displaced supercells, with Born charges found by perturbation theory with r²SCAN.", "The strongest bonds set the cubic forces' share, which says little of a loosely held atom.", "The carriers' medians are weighted by the heat that each mode carries, and that of the free path needn't be the product of the other two. These medians follow whichever modes still carry the heat, so more scattering can raise them.", "Branches are counted from the lowest at each wavevector.", "The phonons' mesh has 441 wavevectors, and a listed mode's share of the heat is that of all its equivalent wavevectors together. The modes nearest Γ also stand for the longer waves that the mesh misses, so their shares, and those of the lowest frequencies, depend on the mesh. The four-phonon rates are sampled at random, so the lifetime and share of a mode that is scattered mostly that way can be far off.", "Tunnelling between branches is in the conductivity, and is left out of the shares of the heat and of the medians.", "An element's sites are numbered in the order in which the structure lists them.", "Wavevectors q are in the reciprocal axes of the conventional cell.", "The values leave out spin–orbit coupling.", "The remaining notes are on the crystal's structure and ground state.", "The gap in r²SCAN is typically 20 to 30% too narrow, by our tests."], "caution": "Some of these results are doubtful; see the notes after them.", "values": {"conductivity_W_per_m_K": 1.8, "conductivity_by_axis_W_per_m_K": {"a": 1.8, "b": 1.5, "c": 2.1}, "isotopically_pure_conductivity_W_per_m_K": 1.8, "conductivity_in_100_nm_grains_W_per_m_K": 1.6, "conductivity_by_axis_within_one_100_nm_grain_W_per_m_K": {"a": 1.6, "b": 1.3, "c": 1.9}, "frequency_below_which_heat_is_carried_in_100_nm_grains_cm-1": {"50%": 75, "90%": 493}, "percent_of_heat_by_the_lowest_three_branches_in_100_nm_grains": 59, "lattice_thermal_diffusivity_mm2_per_s": 0.56, "isochoric_heat_capacity_MJ_per_m3_K": 3.21, "heat_carriers": {"median_free_path_nm": 7.1, "median_speed_km_per_s": 3.4, "median_lifetime_ps": 2.1, "percent_of_heat_capacity_that_carries_half_the_heat": 0.52}, "frequency_below_which_heat_is_carried_cm-1": {"50%": 64, "90%": 461}, "percent_of_heat_by_frequency_cm-1": {"0 to 100": 65, "100 to 200": 10, "200 to 300": 9, "300 to 400": 5, "400 to 500": 4, "500 to 600": 5, "over 600": 3}, "percent_of_heat_by_branch": {"1": 12, "2": 37, "3": 16, "4": 2, "5": 1, "6": 1, "7 to 48": 32}, "modes_that_carry_the_most_heat": [{"branch": 2, "at": "q = (0, 1/7, 1/9)", "equivalent_wavevectors": 4, "frequency_cm-1": 38, "speed_km_per_s": 3.6, "lifetime_ps": 15, "percent_of_heat": 4.6}, {"branch": 2, "at": "q = (1/7, 1/7, 0)", "equivalent_wavevectors": 4, "frequency_cm-1": 44, "speed_km_per_s": 3.8, "lifetime_ps": 13, "percent_of_heat": 4.6}, {"branch": 2, "at": "q = (0, 1/7, 0)", "equivalent_wavevectors": 2, "frequency_cm-1": 28, "speed_km_per_s": 3.8, "lifetime_ps": 22, "percent_of_heat": 4.1}, {"branch": 3, "at": "q = (0, 0, 1/9)", "equivalent_wavevectors": 2, "frequency_cm-1": 47, "speed_km_per_s": 6.3, "lifetime_ps": 7.5, "percent_of_heat": 3.8}, {"branch": 2, "at": "q = (1/7, 0, −1/9)", "equivalent_wavevectors": 2, "frequency_cm-1": 35, "speed_km_per_s": 3.7, "lifetime_ps": 14, "percent_of_heat": 3.0}, {"branch": 3, "at": "q = (1/7, 0, 0)", "equivalent_wavevectors": 2, "frequency_cm-1": 51, "speed_km_per_s": 5.7, "lifetime_ps": 5.1, "percent_of_heat": 2.5}, {"branch": 1, "at": "q = (1/7, 0, −1/9)", "equivalent_wavevectors": 2, "frequency_cm-1": 33, "speed_km_per_s": 3.7, "lifetime_ps": 12, "percent_of_heat": 2.4}, {"branch": 2, "at": "q = (1/7, 1/7, 1/9)", "equivalent_wavevectors": 4, "frequency_cm-1": 58, "speed_km_per_s": 3.6, "lifetime_ps": 8.6, "percent_of_heat": 2.2}], "heat_capacity_weighted_anharmonic_linewidth_percent_of_frequency": 7.6, "that_linewidth_without_four_phonon_scattering_percent": 3.5, "cubic_forces_at_classical_thermal_displacements_percent_of_harmonic": 24, "four_phonon_percent_of_heat_carrying_phonons_scattering": 25, "tunnelling_percent_of_conductivity": 30}, "structure": {"cell": {"a": 5.772, "b": 6.566, "c": 5.427, "beta": 109.46}, "sites": [["Na", "2e", 0, 0.1018, 0.25], ["Na", "2e", 0, 0.6249, 0.25], ["Na", "2f", 0.5, 0.8851, 0.25], ["Sb", "2f", 0.5, 0.3684, 0.25], ["O", "4g", 0.2723, 0.1667, 0.0409], ["O", "4g", 0.3036, 0.4032, 0.5009]], "relaxed_in": "r²SCAN", "starting_structure": "a measured one from the Crystallography Open Database"}, "ground_state": {"method": "r²SCAN", "program": "dft", "energy_above_hull_meV_per_atom": 0, "magnetic_order": "none"}, "notes_on_the_results": {"notes": ["The conductivity would be 41% higher without four-phonon scattering, and unchanged in the relaxation-time approximation.", "Our own correction for the longest sound waves, which phono3py's mesh samples poorly, gives 11% of the conductivity.", "The grains' walls are taken to scatter every phonon. The conductivity in grains includes 0.53 W/(m K) of tunnelling, which was calculated again with the walls' scattering added to the modes' widths. The values by axis within one grain include tunnelling.", "Tunnelling isn't calculated again for the mean values without four-phonon scattering and with one isotope of each element, but is held at 0.53 W/(m K).", "By the fitted force constants, the lowest optical mode at Γ is 88 cm⁻¹, with 86% of its kinetic energy on Na (66% on Na1 and 14% on Na2) and 10% on Sb; and the lowest mode of the waves that double the cell, at q = (0, 1/2, 0), is 57 cm⁻¹, with 58% of its kinetic energy on Sb, 26% on O (15% on O2 and 10% on O1) and 16% on Na (11% on Na2). A mode can be low because its atoms are heavy, so these shares needn't show which atom is held most loosely.", "At 600 K its phonons are strongly damped. Heat then also shifts their frequencies, which is left out, and can change the value by a third or more.", "A separate calculation of its harmonic spectrum, by frozen waves, found no imaginary mode at its own wavevectors."]}, "run_times": {"this_property": ["Drawing of randomly displaced supercells: 2 s on 4 vCPUs (AMD EPYC).", "r²SCAN single point, 62 runs: from 7 s (80 atoms, 4 k-points) to 18 s (80 atoms, 2×2×2 k-mesh) on 16 vCPUs (AMD EPYC), summing to 12 min.", "r²SCAN single point, 28 runs: from 16 s (48 atoms, 6 k-points) to 27 s (80 atoms, 3 k-points) on 4 vCPUs (AMD EPYC), summing to 9.6 min.", "r²SCAN DFPT permittivity and Born charges with their ground state (16 atoms, 48 k-points, further k-points of its own for the field's response): 18 s on 16 vCPUs (AMD EPYC).", "phono3py and FourPhonon, phonon Boltzmann transport with three-phonon scattering and randomly sampled four-phonon processes, after a fit of force constants to given forces (16 atoms, 441 three-phonon q-points): 3.6 min on 16 vCPUs (AMD EPYC).", "Together these used 4.9 vCPU-hours."]}}